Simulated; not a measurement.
{"series": "Monolayers of α-In₂Se₃'s type, with Se–Ga–Se–X–Se from the bottom", "what_changes": "the element X", "about": "These values are gathered from the members' own records, and the series may have further members that aren't given here. A pair of members is compared in the methods that have both. The methods disagree on it if two put it in opposite orders, each by more than any stated margin, and it's otherwise too close to tell if one is within that margin. Signs are counted likewise. A percentage is null where the mean size is within the margin. Agreement between methods doesn't show that they're right.", "quantities": [{"quantity": "the size of the polarisation, in pC/m", "methods_and_checks": ["Plane-wave PAW DFT in VASP, for free-standing layers with static nuclei, each in its method's own structure. Any values in HSE06 or the RPA are instead single points on the r²SCAN+rVV10 structures. Each layer's type of structure is assumed, and it may never have been made in that form. The cell is hexagonal, with 5 atoms. In the polar form the planes are stacked as AbBcA from the bottom, so that the lower metal is fourfold and the upper one sixfold, and reversal swaps those. The polar shift is the middle anion's height over the metals' mean. A metal counts as sixfold if its second distance to that anion is under 1.38 times its first, unless both metals' are over 1.3 times and they have slid over 0.3 of the lattice constant from the stacking AbCaB. The barrier is the top of the path over the polar form, with that form's lattice held. Polarisations, energies and gaps weren't checked against measurements. r²SCAN+rVV10's polar displacements are 21% off those measured in bulk crystals."], "members": [{"member": "GaInSe₃ (Se–Ga–Se–In–Se from the bottom)", "note": "Its two polarities differ, and r²SCAN+rVV10's barrier back is 10 meV. In r²SCAN, PBEsol and LDA its energies are single points with 18×18 k-points, which is finer than in most cases.", "r²SCAN+rVV10": 12.43, "r²SCAN": 12.18, "PBEsol": 11.19, "LDA": 11.5, "HSE06": 12.72}, {"member": "Ga₂Se₃", "note": "Its own record lists a doubt.", "r²SCAN+rVV10": 11.38, "r²SCAN": 11.2, "PBEsol": 10.42, "LDA": 10.7, "HSE06": 11.77}], "agreement": {"margin": 0.1, "all methods": {"on_each_member's_sign": {"agree": 2, "disagree": 0}, "on_each_pair's_order": {"agree": 1, "disagree": 0}}, "r²SCAN against r²SCAN+rVV10": {"on_each_member's_sign": {"agree": 2, "disagree": 0}, "on_each_pair's_order": {"agree": 1, "disagree": 0}, "mean_difference": -0.215, "mean_absolute_difference_as_percent_of_the_mean_size": 1.8, "mean_absolute_difference_in_changes_between_members_as_percent_of_their_mean_size": 6.7}, "PBEsol against r²SCAN+rVV10": {"on_each_member's_sign": {"agree": 2, "disagree": 0}, "on_each_pair's_order": {"agree": 1, "disagree": 0}, "mean_difference": -1.1, "mean_absolute_difference_as_percent_of_the_mean_size": 9.2, "mean_absolute_difference_in_changes_between_members_as_percent_of_their_mean_size": 26.7}, "LDA against r²SCAN+rVV10": {"on_each_member's_sign": {"agree": 2, "disagree": 0}, "on_each_pair's_order": {"agree": 1, "disagree": 0}, "mean_difference": -0.805, "mean_absolute_difference_as_percent_of_the_mean_size": 6.8, "mean_absolute_difference_in_changes_between_members_as_percent_of_their_mean_size": 23.8}, "HSE06 against r²SCAN+rVV10": {"on_each_member's_sign": {"agree": 2, "disagree": 0}, "on_each_pair's_order": {"agree": 1, "disagree": 0}, "mean_difference": 0.34, "mean_absolute_difference_as_percent_of_the_mean_size": 2.9, "mean_absolute_difference_in_changes_between_members_as_percent_of_their_mean_size": 9.5}}}, {"quantity": "the barrier to uniform reversal with the lattice held, in meV per cell", "methods_and_checks": ["Plane-wave PAW DFT in VASP, for free-standing layers with static nuclei, each in its method's own structure. Any values in HSE06 or the RPA are instead single points on the r²SCAN+rVV10 structures. Each layer's type of structure is assumed, and it may never have been made in that form. The cell is hexagonal, with 5 atoms. In the polar form the planes are stacked as AbBcA from the bottom, so that the lower metal is fourfold and the upper one sixfold, and reversal swaps those. The polar shift is the middle anion's height over the metals' mean. A metal counts as sixfold if its second distance to that anion is under 1.38 times its first, unless both metals' are over 1.3 times and they have slid over 0.3 of the lattice constant from the stacking AbCaB. The barrier is the top of the path over the polar form, with that form's lattice held. Polarisations, energies and gaps weren't checked against measurements. r²SCAN+rVV10's polar displacements are 21% off those measured in bulk crystals."], "members": [{"member": "GaInSe₃ (Se–Ga–Se–In–Se from the bottom)", "note": "Its two polarities differ, and r²SCAN+rVV10's barrier back is 10 meV. In r²SCAN, PBEsol and LDA its energies are single points with 18×18 k-points, which is finer than in most cases.", "r²SCAN+rVV10": 470.47, "r²SCAN": 476.81, "PBEsol": 377.57, "LDA": 382.93, "HSE06": 428.13}, {"member": "Ga₂Se₃", "note": "Its own record lists a doubt.", "r²SCAN+rVV10": 42.11, "r²SCAN": 30.64, "PBEsol": 81.69, "LDA": 92.82, "HSE06": 27.68}], "agreement": {"margin": 0.5, "all methods": {"on_each_member's_sign": {"agree": 2, "disagree": 0}, "on_each_pair's_order": {"agree": 1, "disagree": 0}}, "r²SCAN against r²SCAN+rVV10": {"on_each_member's_sign": {"agree": 2, "disagree": 0}, "on_each_pair's_order": {"agree": 1, "disagree": 0}, "mean_difference": -2.57, "mean_absolute_difference_as_percent_of_the_mean_size": 3.5, "mean_absolute_difference_in_changes_between_members_as_percent_of_their_mean_size": 4.2}, "PBEsol against r²SCAN+rVV10": {"on_each_member's_sign": {"agree": 2, "disagree": 0}, "on_each_pair's_order": {"agree": 1, "disagree": 0}, "mean_difference": -26.7, "mean_absolute_difference_as_percent_of_the_mean_size": 25.8, "mean_absolute_difference_in_changes_between_members_as_percent_of_their_mean_size": 30.9}, "LDA against r²SCAN+rVV10": {"on_each_member's_sign": {"agree": 2, "disagree": 0}, "on_each_pair's_order": {"agree": 1, "disagree": 0}, "mean_difference": -18.4, "mean_absolute_difference_as_percent_of_the_mean_size": 27.0, "mean_absolute_difference_in_changes_between_members_as_percent_of_their_mean_size": 32.3}, "HSE06 against r²SCAN+rVV10": {"on_each_member's_sign": {"agree": 2, "disagree": 0}, "on_each_pair's_order": {"agree": 1, "disagree": 0}, "mean_difference": -28.4, "mean_absolute_difference_as_percent_of_the_mean_size": 11.1, "mean_absolute_difference_in_changes_between_members_as_percent_of_their_mean_size": 6.5}}}, {"quantity": "the energy with sixfold metals and the middle anion centred (AbCaB) over the polar form's, on that form's lattice, in meV per cell", "methods_and_checks": ["Plane-wave PAW DFT in VASP, for free-standing layers with static nuclei, each in its method's own structure. Any values in HSE06 or the RPA are instead single points on the r²SCAN+rVV10 structures. Each layer's type of structure is assumed, and it may never have been made in that form. The cell is hexagonal, with 5 atoms. In the polar form the planes are stacked as AbBcA from the bottom, so that the lower metal is fourfold and the upper one sixfold, and reversal swaps those. The polar shift is the middle anion's height over the metals' mean. A metal counts as sixfold if its second distance to that anion is under 1.38 times its first, unless both metals' are over 1.3 times and they have slid over 0.3 of the lattice constant from the stacking AbCaB. The barrier is the top of the path over the polar form, with that form's lattice held. Polarisations, energies and gaps weren't checked against measurements. r²SCAN+rVV10's polar displacements are 21% off those measured in bulk crystals."], "members": [{"member": "GaInSe₃ (Se–Ga–Se–In–Se from the bottom)", "note": "Its two polarities differ, and r²SCAN+rVV10's barrier back is 10 meV. In r²SCAN, PBEsol and LDA its energies are single points with 18×18 k-points, which is finer than in most cases.", "r²SCAN+rVV10": 529.53, "r²SCAN": 590.35, "PBEsol": 408.22, "LDA": 390.17, "HSE06": 594.49}, {"member": "Ga₂Se₃", "note": "Its own record lists a doubt.", "r²SCAN+rVV10": 463.84, "r²SCAN": 518.63, "PBEsol": 355.42, "LDA": 339.89, "HSE06": 515.83}], "agreement": {"margin": 0.5, "all methods": {"on_each_member's_sign": {"agree": 2, "disagree": 0}, "on_each_pair's_order": {"agree": 1, "disagree": 0}}, "r²SCAN against r²SCAN+rVV10": {"on_each_member's_sign": {"agree": 2, "disagree": 0}, "on_each_pair's_order": {"agree": 1, "disagree": 0}, "mean_difference": 57.8, "mean_absolute_difference_as_percent_of_the_mean_size": 11.6, "mean_absolute_difference_in_changes_between_members_as_percent_of_their_mean_size": 9.2}, "PBEsol against r²SCAN+rVV10": {"on_each_member's_sign": {"agree": 2, "disagree": 0}, "on_each_pair's_order": {"agree": 1, "disagree": 0}, "mean_difference": -115.0, "mean_absolute_difference_as_percent_of_the_mean_size": 23.1, "mean_absolute_difference_in_changes_between_members_as_percent_of_their_mean_size": 19.6}, "LDA against r²SCAN+rVV10": {"on_each_member's_sign": {"agree": 2, "disagree": 0}, "on_each_pair's_order": {"agree": 1, "disagree": 0}, "mean_difference": -132.0, "mean_absolute_difference_as_percent_of_the_mean_size": 26.5, "mean_absolute_difference_in_changes_between_members_as_percent_of_their_mean_size": 23.5}, "HSE06 against r²SCAN+rVV10": {"on_each_member's_sign": {"agree": 2, "disagree": 0}, "on_each_pair's_order": {"agree": 1, "disagree": 0}, "mean_difference": 58.5, "mean_absolute_difference_as_percent_of_the_mean_size": 11.8, "mean_absolute_difference_in_changes_between_members_as_percent_of_their_mean_size": 19.7}}}, {"quantity": "the polar shift, in Å", "methods_and_checks": ["Plane-wave PAW DFT in VASP, for free-standing layers with static nuclei, each in its method's own structure. Any values in HSE06 or the RPA are instead single points on the r²SCAN+rVV10 structures. Each layer's type of structure is assumed, and it may never have been made in that form. The cell is hexagonal, with 5 atoms. In the polar form the planes are stacked as AbBcA from the bottom, so that the lower metal is fourfold and the upper one sixfold, and reversal swaps those. The polar shift is the middle anion's height over the metals' mean. A metal counts as sixfold if its second distance to that anion is under 1.38 times its first, unless both metals' are over 1.3 times and they have slid over 0.3 of the lattice constant from the stacking AbCaB. The barrier is the top of the path over the polar form, with that form's lattice held. Polarisations, energies and gaps weren't checked against measurements. r²SCAN+rVV10's polar displacements are 21% off those measured in bulk crystals."], "members": [{"member": "GaInSe₃ (Se–Ga–Se–In–Se from the bottom)", "note": "Its two polarities differ, and r²SCAN+rVV10's barrier back is 10 meV. In r²SCAN, PBEsol and LDA its energies are single points with 18×18 k-points, which is finer than in most cases.", "r²SCAN+rVV10": 0.3, "r²SCAN": 0.301, "PBEsol": 0.317, "LDA": 0.314}, {"member": "Ga₂Se₃", "note": "Its own record lists a doubt.", "r²SCAN+rVV10": 0.361, "r²SCAN": 0.362, "PBEsol": 0.378, "LDA": 0.375}], "agreement": {"margin": 0.01, "all methods": {"on_each_member's_sign": {"agree": 2, "disagree": 0}, "on_each_pair's_order": {"agree": 1, "disagree": 0}}, "r²SCAN against r²SCAN+rVV10": {"on_each_member's_sign": {"agree": 2, "disagree": 0}, "on_each_pair's_order": {"agree": 1, "disagree": 0}, "mean_difference": 0.001, "mean_absolute_difference_as_percent_of_the_mean_size": 0.3, "mean_absolute_difference_in_changes_between_members_as_percent_of_their_mean_size": 0.0}, "PBEsol against r²SCAN+rVV10": {"on_each_member's_sign": {"agree": 2, "disagree": 0}, "on_each_pair's_order": {"agree": 1, "disagree": 0}, "mean_difference": 0.017, "mean_absolute_difference_as_percent_of_the_mean_size": 5.1, "mean_absolute_difference_in_changes_between_members_as_percent_of_their_mean_size": 0.0}, "LDA against r²SCAN+rVV10": {"on_each_member's_sign": {"agree": 2, "disagree": 0}, "on_each_pair's_order": {"agree": 1, "disagree": 0}, "mean_difference": 0.014, "mean_absolute_difference_as_percent_of_the_mean_size": 4.2, "mean_absolute_difference_in_changes_between_members_as_percent_of_their_mean_size": 0.0}}}, {"quantity": "the gap, in eV", "methods_and_checks": ["Plane-wave PAW DFT in VASP, for free-standing layers with static nuclei, each in its method's own structure. Any values in HSE06 or the RPA are instead single points on the r²SCAN+rVV10 structures. Each layer's type of structure is assumed, and it may never have been made in that form. The cell is hexagonal, with 5 atoms. In the polar form the planes are stacked as AbBcA from the bottom, so that the lower metal is fourfold and the upper one sixfold, and reversal swaps those. The polar shift is the middle anion's height over the metals' mean. A metal counts as sixfold if its second distance to that anion is under 1.38 times its first, unless both metals' are over 1.3 times and they have slid over 0.3 of the lattice constant from the stacking AbCaB. The barrier is the top of the path over the polar form, with that form's lattice held. Polarisations, energies and gaps weren't checked against measurements. r²SCAN+rVV10's polar displacements are 21% off those measured in bulk crystals."], "members": [{"member": "GaInSe₃ (Se–Ga–Se–In–Se from the bottom)", "note": "Its two polarities differ, and r²SCAN+rVV10's barrier back is 10 meV. In r²SCAN, PBEsol and LDA its energies are single points with 18×18 k-points, which is finer than in most cases.", "r²SCAN+rVV10": 0.818, "r²SCAN": 0.808, "PBEsol": 0.426, "PBEsol with spin–orbit coupling": 0.331, "LDA": 0.381, "HSE06": 1.214}, {"member": "Ga₂Se₃", "note": "Its own record lists a doubt.", "r²SCAN+rVV10": 1.467, "r²SCAN": 1.439, "PBEsol": 1.011, "PBEsol with spin–orbit coupling": 1.007, "LDA": 0.997, "HSE06": 1.862}], "agreement": {"margin": 0.02, "all methods": {"on_each_member's_sign": {"agree": 2, "disagree": 0}, "on_each_pair's_order": {"agree": 1, "disagree": 0}}, "r²SCAN against r²SCAN+rVV10": {"on_each_member's_sign": {"agree": 2, "disagree": 0}, "on_each_pair's_order": {"agree": 1, "disagree": 0}, "mean_difference": -0.019, "mean_absolute_difference_as_percent_of_the_mean_size": 1.7, "mean_absolute_difference_in_changes_between_members_as_percent_of_their_mean_size": 2.8}, "PBEsol against r²SCAN+rVV10": {"on_each_member's_sign": {"agree": 2, "disagree": 0}, "on_each_pair's_order": {"agree": 1, "disagree": 0}, "mean_difference": -0.424, "mean_absolute_difference_as_percent_of_the_mean_size": 37.1, "mean_absolute_difference_in_changes_between_members_as_percent_of_their_mean_size": 9.9}, "PBEsol with spin–orbit coupling against r²SCAN+rVV10": {"on_each_member's_sign": {"agree": 2, "disagree": 0}, "on_each_pair's_order": {"agree": 1, "disagree": 0}, "mean_difference": -0.474, "mean_absolute_difference_as_percent_of_the_mean_size": 41.4, "mean_absolute_difference_in_changes_between_members_as_percent_of_their_mean_size": 4.2}, "LDA against r²SCAN+rVV10": {"on_each_member's_sign": {"agree": 2, "disagree": 0}, "on_each_pair's_order": {"agree": 1, "disagree": 0}, "mean_difference": -0.454, "mean_absolute_difference_as_percent_of_the_mean_size": 39.7, "mean_absolute_difference_in_changes_between_members_as_percent_of_their_mean_size": 5.1}, "HSE06 against r²SCAN+rVV10": {"on_each_member's_sign": {"agree": 2, "disagree": 0}, "on_each_pair's_order": {"agree": 1, "disagree": 0}, "mean_difference": 0.396, "mean_absolute_difference_as_percent_of_the_mean_size": 34.6, "mean_absolute_difference_in_changes_between_members_as_percent_of_their_mean_size": 0.2}}}]}